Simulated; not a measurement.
{"formula": "Ru2Ge3", "space_group": "P-4c2", "property": "a U for most anions' p and metals' d shells, and the gap", "method": {"name": "ACBN0, starting from the crystal as relaxed in r²SCAN", "program": "Octopus 16.4; Quantum ESPRESSO 7.5", "run_in": "PBEsol+U by ACBN0", "as_run": ["Octopus calculated a U, less its J, for each shell below, from its own orbitals and occupations by ACBN0, self-consistently in PBEsol, without spin or spin–orbit coupling and with no atom moved."], "by_quantity": ["band gap: PBEsol with ACBN0's U's; with no U on a p shell"], "in_general": "ACBN0 gives most anions' p shells and most metals' filled or filling d shells a U, from their Hartree–Fock energy, self-consistently in PBEsol without spin–orbit coupling. Its orbitals aren't orthogonalised, which can change gaps by 1 eV. A magnet starts from its ground state's order, and its orbitals' states aren't searched. On 67 crystals, four magnetic, our tests missed measured gaps by 0.5 eV on average, and by up to 2.4. Octopus calculates the U's and the bands, and Quantum ESPRESSO checks the gap with the same U's. Our own scripts read the gaps from them."}, "notes": ["Octopus calculated a U, less its J, for each shell below, from its own orbitals and occupations by ACBN0, self-consistently in PBEsol, without spin or spin–orbit coupling and with no atom moved.", "The band edges were sought on the k-mesh, and at the ground state's own edges and nearest valleys.", "No p shell gets a U in this crystal, so a gap between s and p bands stays about as narrow as in plain PBEsol."], "structure": {"cell": {"a": 5.736, "c": 9.278}, "sites": [["Ru", "2a", 0, 0, 0.25], ["Ru", "2d", 0.5, 0.5, 0], ["Ru", "4i", 0, 0.5, 0.1233], ["Ge", "4e", 0.3265, 0.3265, 0.25], ["Ge", "8j", 0.1517, 0.2823, 0.9143]], "relaxed_in": "r²SCAN", "starting_structure": "a calculated one from the Materials Project"}, "values": {"band_gap_by_ACBN0_in_eV": "0.25 (with no U on a p shell)", "mean_U_of_the_most_electronegative_anion's_p_shell_by_ACBN0_in_eV": null}, "notes_on_the_results": {"notes": ["Hubbard U: Ge1 3d 20.67, Ge2 3d 20.60, Ru1 4d 5.50, Ru2 4d 5.40 and Ru3 4d 5.42 eV. No other shell gets one. A state counts towards a U by its share on that shell, so the U is smaller, often by half, where the shell's band mixes with another.", "Band gap: those U's give 0.25 eV (Quantum ESPRESSO, which checks it, gives 0.25 eV). It is direct. In plain PBEsol, on the same structure, the gap is 0.38 eV."]}, "run_times": {"this_calculation": ["Octopus, PBEsol ACBN0 self-consistent DFT+U ground state with a second run without U (20 atoms, 32 k-points, 34×34×56 real-space grid): 2.7 h on 32 vCPUs (Intel Xeon)."]}}